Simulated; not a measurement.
{"step": "CHNH* → HCN* + H*", "face": "C54-TiSi₂(131)", "about": "Part of a network of reactions for the thermal atomic layer deposition of TiSi2 on itself. The slab was cut from the crystal at rev-vdW-DF2's lattice (a = 4.805, b = 8.267, c = 8.541 Å), and is 7.5 Å thick, with its lowest 50% of atoms held and Si and Ti outermost. In rev-vdW-DF2 its surface energy is 10% above that of the lowest face that was tried, (111), at chemical potentials midway between those of the film's equilibria with its two neighbouring solids. In rev-vdW-DF2's tests of this slab with Cl, CO and an adatom, a finer k-mesh than the energies' moved an energy of adsorption by up to 0.01 eV (0.8%), a wider cell (where the site was the same) by 0.008 eV (0.5%), and more held layers by 0.01 eV (0.7%), where the percentages are of those energies' mean size. By rev-vdW-DF2's static energies this ending would take up more Si even at the film's Si-poor limit, so a lone fragment here binds to a face that would probably be partly covered. The film is taken to be this form of the crystal, though it may grow in another, or be amorphous.", "method": "Plane-wave PAW DFT in our DFT code. rev-vdW-DF2 made the structures and vibrations, from starts that learned potentials proposed, and r²SCAN+rVV10, optB88-vdW and RPBE are single points on those structures. optB88-vdW is close kin to rev-vdW-DF2, so their agreement shows little, and RPBE has no dispersion, so it binds large fragments too weakly. A star marks what is adsorbed. Each fragment is alone in its cell on a clean face, where a film that grows is crowded and rough. Energies are electronic, with no zero-point energy unless they say so. The slab is Ti24Si48, with its lowest 36 atoms held, in a cell of 1.11 nm² by 22.5 Å, with a dipole correction. Its k-mesh is 2×2 shifted for structures and 3×3 shifted for energies, which are extrapolated from a Gaussian smearing of 0.2 eV. Each energy had a search for lower electronic states. rev-vdW-DF2's also tested for a magnet, and the other methods have spin only where it found one. Wavenumbers are with the slab held still, so by the reduced mass the stretch of a bond to one of its atoms is too low, by up to about half where that atom is much the lighter. Reactants and products are each at their lowest found, and apart, from runs that aren't among those timed here. Atoms count as bonded within 1.22 times the sum of their covalent radii plus 0.1 Å, and hollows of different stacking aren't told apart.", "search": "The learned potential PET-MAD began 18 scans and 40 guesses with the bonds half made, and refined the lowest, which it also tried at 24 other places. Another learned potential climbed from 32 copies of the lowest tops. DFT tried 2 of the lowest paths, and a lower one may exist. Moves between sites and conformers are taken to be faster than the step. One calculator jumped between all these structures, which is the likely cause of any warning on its trajectory's energy.", "known_errors": ["Against 15 barriers of small molecules on Ru, Rh, Ir and NiAl, derived from measurements (three are those of functionals that match molecular beams, one of them RPBE), the mean absolute error was 0.41 eV (46% of the mean size) in rev-vdW-DF2, 0.50 (55%) in r²SCAN+rVV10, 0.35 (39%) in optB88-vdW and 0.16 (18%) in RPBE. On average rev-vdW-DF2 put the 7 from the gas 0.56 eV (77%) too low, the 5 splittings on the surface 0.29 eV (31%) too low and the 3 recombinations 0.28 eV (22%) too high. In rev-vdW-DF2, 29 differences between them of over 0.2 eV (0.87 on average) were 58% off, and 86% had the right sign. So rev-vdW-DF2 missed our pass mark (0.2 eV and 25%, with differences under 50% off and 85% right in sign). RPBE met it. Trends between faces are barely tested. No measured case had a halogen, a precursor or a large ligand, or was on Mo or a silicide.", "A random 162 steps were searched again on PET-MAD alone, about three times as hard and from another seed. In rev-vdW-DF2 its top was over 0.1 eV lower (about 14% of a typical barrier) in 24, and that much higher in 11. Only 10 of the lower ones were converged saddles that lead to the products, and those were at most 0.5 eV lower.", "As a test of the program alone, VASP made r²SCAN+rVV10 single points on the same structures for 1099 steps of smaller fragments without spin. Its barriers differed from our DFT code's by a mean 0.004 eV (0.6% of their mean size), and by at most 0.03."], "outcome": "The top is a saddle that was converged on DFT's forces, with a negative curvature along its mode. DFT relaxations from its two sides gave the structures before and after it. Those could stop at 0.05 eV/Å, so either may be a shelf and no true minimum.", "top_above_the_reactants_eV": {"rev-vdW-DF2": 1.05, "r²SCAN+rVV10": 1.13, "optB88-vdW": 1.08, "RPBE": 1.06, "range": "0.08 eV, 7% of their mean size (0.08 eV without RPBE)"}, "reaction_energy_eV": {"rev-vdW-DF2": 0.35, "r²SCAN+rVV10": 0.46, "optB88-vdW": 0.25, "RPBE": 0.44, "range": "0.21 eV, 56% of their mean size (0.21 eV without RPBE)", "signs": "agree"}, "rates": {"about": "By transition-state theory, at kT/h over the highest in free energy of the top and the two sides, with no tunnelling, diffusion or count of equivalent paths. Where two fragments meet, a constant is per site, and is to be multiplied by both coverages. The adsorbate's atoms vibrate harmonically on a rigid slab, with imaginary modes and those under 50 cm⁻¹ raised to that, which understates the entropy of what is loosely bound.", "°C": [200, 300, 400], "forward": {"rev-vdW-DF2_zero_point_change_to_the_top_eV": -0.19, "rev-vdW-DF2_prefactor_over_the_top_at_300_°C_per_s": "8.8e+12", "log10_rate_constant_per_s": {"rev-vdW-DF2": [3.8, 5.5, 6.6], "r²SCAN+rVV10": [2.9, 4.7, 6.0], "optB88-vdW": [3.5, 5.2, 6.4], "RPBE": [3.7, 5.4, 6.5], "range": [0.9, 0.8, 0.6], "range_without_RPBE": [0.9, 0.8, 0.6]}}, "backward": {"rev-vdW-DF2_zero_point_change_to_the_top_eV": -0.03, "rev-vdW-DF2_prefactor_over_the_top_at_300_°C_per_s": "6.1e+12", "log10_rate_constant_per_s": {"rev-vdW-DF2": [5.6, 6.9, 7.8], "r²SCAN+rVV10": [5.8, 7.1, 8.0], "optB88-vdW": [4.2, 5.7, 6.8], "RPBE": [6.5, 7.6, 8.4], "range": [2.3, 1.9, 1.6], "range_without_RPBE": [1.6, 1.4, 1.2]}}}, "in_rev-vdW-DF2": {"apart": {"CHNH*": "C to 1 Si and 1 Ti; N to 1 Si and 1 Ti", "HCN*": "C to 1 Si and 1 Ti; N to 2 Ti", "H*": "H to 2 Ti"}, "along_the_path": {"before": {"eV_against_the_top_on_the_structures_mesh": -1.05, "parting_N3–H4_Å": 1.02, "bonded": "C to 1 Si and 1 Ti; N to 1 Si and 1 Ti"}, "top": {"eV_against_the_top_on_the_structures_mesh": 0.0, "parting_N3–H4_Å": 1.47, "bonded": "C to 1 Si and 1 Ti; N to 1 Si and 1 Ti; H to 1 Ti"}, "after": {"eV_against_the_top_on_the_structures_mesh": -0.48, "parting_N3–H4_Å": 2.29, "bonded": "C to 1 Si and 1 Ti; N to 1 Si and 1 Ti; H to 2 Ti"}}, "at_the_top": {"bonds_to_the_slab_Å": {"C1–Si(s)": [1.89], "C1–Ti(s)": [2.29], "N3–Si(s)": [1.81], "N3–Ti(s)": [2.23], "H4–Ti(s)": [1.93]}, "own_bonds_Å": {"C1–H2": 1.1, "C1–N3": 1.36}, "bader_charge_e": -1.88, "bader_charges_e": {"C1": -0.38, "H2": 0.04, "N3": -1.42, "H4": -0.12}, "work_function_eV": {"clean": 4.38, "with_it": 4.4}, "d_band_centre_of_the_bonded_atoms_when_clean_eV": 1.23, "largest_move_of_a_slab_atom_Å": 0.3, "wavenumbers_cm-1": "1235i 293 358 444 475 596 729 814 1177 1203 1241 2973", "structure_Å": "C1 0.00 0.00 1.32; H2 0.71 0.28 2.11; N3 -1.21 0.62 1.30; H4 -1.16 2.04 0.92; Ti(s) -0.19 1.29 -0.57; Si(s) 0.46 -1.30 0.03; Si(s) -2.42 0.01 0.10"}}, "notes_on_the_results": {"doubts": ["HCN* moves an atom of the slab by 0.87 Å, so it doesn't simply lie on the face as that was cut."]}, "run_times": ["a search for a fragment's poses with the learned potential PET-MAD (76 atoms): 193 s on 16 vCPUs (Intel Xeon).", "a search for a step's saddles with the learned potential PET-MAD (76 atoms): 418 s on 16 vCPUs (AMD EPYC).", "rev-vdW-DF2 search for a saddle and its ends in our DFT code, with the learned potential PET-MAD choosing the steps (76 atoms): 503 s on 16 vCPUs (AMD EPYC).", "rev-vdW-DF2 relaxation of a slab in our DFT code (72 atoms): 31 s on 16 vCPUs (AMD EPYC).", "rev-vdW-DF2 single point on a slab in our DFT code, with a search for lower electronic states, 3 runs (72 to 76 atoms): 17 to 274 s each on 16 vCPUs (AMD EPYC, Intel Xeon).", "r²SCAN+rVV10 single point on a slab in our DFT code, with a search for lower electronic states, 2 runs (72 to 76 atoms): 97 to 111 s each on 16 vCPUs (AMD EPYC).", "optB88-vdW single point on a slab in our DFT code, with a search for lower electronic states, 2 runs (72 to 76 atoms): 22 to 41 s each on 16 vCPUs (AMD EPYC).", "RPBE single point on a slab in our DFT code, with a search for lower electronic states, 2 runs (72 to 76 atoms): 36 to 38 s each on 16 vCPUs (AMD EPYC, Intel Xeon).", "searches for saddles and their ends with a learned potential, and not DFT (76 atoms): 22 s on one shared H100.", "rev-vdW-DF2 force constants of an adsorbate by finite differences in our DFT code (76 atoms): 462 s on 16 vCPUs (Intel Xeon)."]}